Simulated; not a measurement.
{"step": "Ga• + H₂ → Ga–H + H", "site": "a dangling bond on Ga, backed by three N", "place": "0.9 Å into the GaN from interface 1, the Ga face, (0001), of GaN under Al₂SiO₅", "stack": "Al₂SiO₅ on GaN(0001)", "series": ["a molecule that passivates one dangling bond and frees an H atom (at H165, a dangling bond on Ga, backed by three N) in a stack of Al₂SiO₅ on GaN(0001), by the molecule", "the step X• + H₂ → X–H + H (X is the site's own atom), at the dangling bonds in a stack of Al₂SiO₅ on GaN(0001)"], "model": "The clean cell has 275 atoms and is 11.5 × 11.5 Å in the plane. It repeats 13 Å of GaN and 11 Å of amorphous Al₂SiO₅, with no vacuum. The cell is a periodic stack of 13 Å of GaN(0001), at its own r²SCAN lattice in the plane, and 11 Å of amorphous Al₂SiO₅, of about 2.8 g/cm³. The channel's two faces have 14 Ga–O, 7 N–Al, 5 N–Si, 3 N–H and 1 Ga–H bonds. The film has just enough oxygen to close every shell. The learned potentials NEP89 and PET-MAD melted the film and cooled it over about 110 ps, with restraints that kept the faces' chosen bonds, the layers and a small dipole, and kept it from crystallising. It was chosen from several such quenches for a clean gap and a weak field in the channel, in r²SCAN. r²SCAN made and undid 12 defects in it, to let it settle, and relaxed its atoms and its period. A real interface has many local structures, and this is only one model.", "method": "Plane-wave PAW DFT in our DFT code, with waves that fade out about a cutoff of 510 eV and end at 561, the one k-point (¼, ¼, ¼) and 0.01 eV of Gaussian smearing. A model of springs sketched routes for this step, with its possible partners and the sides from which they meet. PET-MAD and another learned potential followed those, and proposed 4 routes. The meta-GGA r²SCAN took a single point at each one's top, and relaxed the ends of the lowest 3, with all atoms free in a fixed lattice. It ran a climbing-image nudged elastic band of five inner images on 2 of them, and the one with about the lowest top is given, with a preference for the named bonds and for low ends. The screened hybrid HSE06 then relaxed that route's ends and band again. The values in the double range-separated hybrid HISS and the long-range corrected hybrid LC-ωPBE are single points on HSE06's structures. The values in r²SCAN+rVV10 and the GGA RPBE are single points on r²SCAN's structures. The periodic images of each stage's fitted dipole are removed by this study's own model of layered dielectrics. Every functional's start, top and end were solved with a search for lower electronic states. This is one step at one site of one model, and another mechanism can be lower. The energies have no vibrations, tunnelling or temperature.", "known_errors": "Against 10 measured activation energies of H₂'s reaction with dangling bonds and of the H's loss, with zero-point terms, HSE06 was 0.35 eV off on average (16% of their size). That missed our marks, but beat predicting no change between like cases. The others' mean misses were: HISS 0.36 eV (17%), r²SCAN 0.39 eV (18%). At the Si and Ge of a channel, its barriers counted from H₂ in the gas were on average 0.33 eV too low (21%), and its energies to free an H atom 0.48 eV too high (18%). Some of the measured barriers count from H₂ dissolved in the oxide, which could move that first error by 0.1 eV (6%) either way. Those are all in Si, SiGe, SiC or SiO₂, and no other material's, passivant's or step's energy was checked. In 162 cases drawn at random, a wider search from another seed found a top over 0.1 eV lower in r²SCAN for 11, by up to 1.05 eV (65% of its barrier). In 124 cases, VASP's r²SCAN barrier on the same structures differed by 0.01 eV on average (0.9%). A site alone was relaxed once from the clean stack's structure, with no search for lower forms. ", "notes": ["In HSE06 and r²SCAN the end reacted as it relaxed, so it was relaxed again with H276–H277 held apart, at about a learned potential's distance. It is no minimum, and energies that count from it depend on that distance."], "conventions": "The reaction energy is the end's less the start's. Each is this route's own local minimum, with the reactants or the products side by side, and their lowest form can lie well under it. Atoms keep their numbers in the clean stack, but for added ones and the site's own H, which follow those, and z runs across the layers. Each near atom is given in one periodic image, so a bond may cross the cell's edge. An IAO charge is an atom's charge in our DFT code's intrinsic atomic orbitals.", "bonds_in_HSE06": {"broken": ["H276–H277"], "formed": ["Ga150–H277"]}, "barrier_eV": {"HSE06": 0.6, "HISS": 0.61, "LC-ωPBE": 0.51, "r²SCAN": 0.61, "r²SCAN+rVV10": 0.6, "RPBE": 0.67}, "reverse_barrier_eV": {"HSE06": 0.17, "HISS": 0.16, "LC-ωPBE": 0.17, "r²SCAN": 0.19, "r²SCAN+rVV10": 0.18, "RPBE": 0.18}, "reaction_energy_eV": {"HSE06": 0.43, "HISS": 0.45, "LC-ωPBE": 0.34, "r²SCAN": 0.43, "r²SCAN+rVV10": 0.42, "RPBE": 0.49}, "eV over the neutral dangling bond alone and H₂ in the gas": {"start": {"HSE06": 1.1, "HISS": 1.04, "LC-ωPBE": 1.1, "r²SCAN": 1.03, "r²SCAN+rVV10": 0.92, "RPBE": 1.46}, "top": {"HSE06": 1.7, "HISS": 1.65, "LC-ωPBE": 1.61, "r²SCAN": 1.64, "r²SCAN+rVV10": 1.53, "RPBE": 2.13}, "end": {"HSE06": 1.54, "HISS": 1.49, "LC-ωPBE": 1.44, "r²SCAN": 1.46, "r²SCAN+rVV10": 1.34, "RPBE": 1.95}}, "eV over the neutral passivated site alone and a free H atom": {"start": {"HSE06": -0.31, "HISS": -0.23, "LC-ωPBE": -0.12, "r²SCAN": -0.48, "r²SCAN+rVV10": -0.55, "RPBE": -0.29}, "top": {"HSE06": 0.29, "HISS": 0.38, "LC-ωPBE": 0.39, "r²SCAN": 0.13, "r²SCAN+rVV10": 0.05, "RPBE": 0.38}, "end": {"HSE06": 0.12, "HISS": 0.22, "LC-ωPBE": 0.22, "r²SCAN": -0.05, "r²SCAN+rVV10": -0.13, "RPBE": 0.2}}, "reaction_energy_between_the_separated_parts_eV": {"HSE06": 1.42, "HISS": 1.27, "LC-ωPBE": 1.22, "r²SCAN": 1.51, "r²SCAN+rVV10": 1.47, "RPBE": 1.75}, "agreement_of_the_functionals": {"spread_of_the_barrier": "0.16 eV, or 27% of HSE06's barrier", "all_give_the_reaction_energy_one_sign": true}, "paths": {"HSE06": {"distance_along_it_angstrom": [0.0, 0.49, 1.09, 1.73, 2.31, 2.95, 3.47], "uncorrected_energy_eV": [0.0, 0.02, 0.15, 0.6, 0.52, 0.46, 0.43], "lengths_angstrom": {"Ga150–H276": [2.02, 1.97, 1.83, 1.6, 1.66, 1.86, 2.05], "Ga150–H277": [2.68, 2.59, 2.31, 1.94, 1.72, 1.61, 1.59], "H276–H277": [0.76, 0.76, 0.78, 1.23, 1.6, 1.61, 1.43]}}, "r²SCAN": {"distance_along_it_angstrom": [0.0, 0.53, 1.15, 1.72, 2.41, 3.14, 3.6], "uncorrected_energy_eV": [0.0, 0.02, 0.17, 0.61, 0.47, 0.43, 0.43], "lengths_angstrom": {"Ga150–H276": [2.0, 1.93, 1.8, 1.58, 1.65, 1.89, 2.05], "Ga150–H277": [2.67, 2.58, 2.29, 1.98, 1.7, 1.59, 1.58], "H276–H277": [0.76, 0.77, 0.79, 1.23, 1.68, 1.67, 1.43]}}}, "hydrogen's_vibrations_in_r²SCAN": {"moving_atoms_with_all_others_held": ["H276", "H277"], "harmonic_modes_per_cm": {"start": [376, 520, 635, 735, 921, 3837], "top": ["725i", 408, 537, 654, 915, 1893], "end": ["258i", 587, 651, 704, 811, 1887], "H₂ in the gas": [4437]}, "zero_point_energy_to_add_eV": {"barrier": {"H": -0.162, "D": -0.115}, "top_over_H₂_in_the_gas": {"H": 0.0, "D": 0.0}, "reverse_barrier": {"H": -0.014, "D": -0.01}, "reaction_energy": {"H": -0.148, "D": -0.104}}}, "rates": {"about": "Estimates as (kT/h) exp(−barrier/kT), with any zero-point term above, and with no entropy or tunnelling. They are for atoms that already lie as at that end, so the supply of a reactant isn't in them. A barrier under 0.15 eV has none, nor has a path with no top between its ends, or an end that is held or that lies over a dip. The isotope ratio is from the harmonic partition functions of the modes above. An error of 0.1 eV is a factor of 18 at 125 °C, and of 6 at 400 °C.", "forward at 125 °C": {"log10_per_second": {"HSE06": 7.4, "HISS": 7.2, "LC-ωPBE": 8.5, "r²SCAN": 7.2, "r²SCAN+rVV10": 7.4, "RPBE": 6.5}, "spread_in_decades": 2.0, "rate_over_that_with_D_for_every_moving_H": 4.4}, "forward at 400 °C": {"log10_per_second": {"HSE06": 9.9, "HISS": 9.8, "LC-ωPBE": 10.5, "r²SCAN": 9.8, "r²SCAN+rVV10": 9.9, "RPBE": 9.3}, "spread_in_decades": 1.2, "rate_over_that_with_D_for_every_moving_H": 2.6}}, "electrons_in_HSE06": {"gap of GaN, eV": 3.21, "start": {"iao_charges": {"H276": -0.01, "H277": 0.05, "Ga150": 0.59}, "hirshfeld_spins": {"Ga150": 0.4, "N135": 0.09, "H277": 0.07}, "localised orbitals over the valence edge of GaN": [{"eV": 2.62, "spin": "up", "filling": 1.0, "largest_shares": {"Ga150": 0.33, "H276": 0.13, "N135": 0.1, "H277": 0.08}}, {"eV": 4.5, "spin": "down", "filling": 0.0, "largest_shares": {"Ga150": 0.16, "H276": 0.06, "N135": 0.05, "H277": 0.04}}]}, "top": {"iao_charges": {"H276": -0.03, "H277": -0.05, "Ga150": 0.69}, "hirshfeld_spins": {"H277": 0.3, "Ga150": 0.16, "H276": 0.14, "N135": 0.06}, "localised orbitals over the valence edge of GaN": [{"eV": 2.12, "spin": "up", "filling": 1.0, "largest_shares": {"H277": 0.35, "H276": 0.26, "N135": 0.07, "Ga150": 0.07}}, {"eV": 4.49, "spin": "down", "filling": 0.0, "largest_shares": {"H277": 0.23, "H276": 0.14, "Ga150": 0.05, "N135": 0.05}}]}, "end": {"iao_charges": {"H276": -0.02, "H277": -0.07, "Ga150": 0.7}, "hirshfeld_spins": {"H276": 0.34, "H277": 0.13, "Ga150": 0.12, "Ga136": 0.06}, "localised orbitals over the valence edge of GaN": [{"eV": 0.88, "spin": "up", "filling": 1.0, "largest_shares": {"H276": 0.34, "H277": 0.25, "Ga150": 0.06, "N132": 0.05}}, {"eV": 3.42, "spin": "down", "filling": 0.0, "largest_shares": {"H276": 0.38, "H277": 0.17}}]}}, "ends_in_HSE06": {"start": [{"atom": "H276", "bonds_angstrom": {"H277": 0.763}}, {"atom": "H277", "bonds_angstrom": {"H276": 0.763}}, {"atom": "Ga150", "bonds_angstrom": {"N132": 1.969, "N135": 1.971, "N134": 2.004}, "bond_angles_degrees": [108.4, 110.0, 110.5]}], "end": [{"atom": "H276", "bonds_angstrom": {}}, {"atom": "H277", "bonds_angstrom": {"Ga150": 1.589}}, {"atom": "Ga150", "bonds_angstrom": {"H277": 1.589, "N132": 1.945, "N134": 1.957, "N135": 1.958}, "bond_angles_degrees": [96.5, 108.1, 112.3, 112.6, 113.0, 114.1]}]}, "near_atoms_in_HSE06_angstrom": {"start": {"H277": [0.76, -0.34, 0.59], "H276": [0.54, 0.32, 0.27], "Ga150": [0.1, 1.25, -1.47], "O247": [-0.66, -0.93, 2.25], "O164": [0.98, -2.32, 0.25], "Al170": [0.06, 0.68, 2.46], "O161": [-1.91, -1.49, 0.25], "Ga149": [1.02, -1.86, -1.59], "N134": [1.47, -0.07, -2.11], "O175": [-0.62, 2.08, 1.51], "N132": [-1.67, 0.69, -2.12], "O198": [1.74, 1.01, 2.24], "Al212": [-0.62, -2.54, 1.08], "Ga139": [3.23, 0.45, -1.49], "O154": [3.51, 0.31, 0.32], "N135": [0.52, 3.06, -2.13], "Si238": [3.24, 0.91, 1.78], "Ga147": [-2.96, 2.0, -1.52], "Al172": [0.27, 3.69, 1.41], "Ga119": [1.46, -0.06, -4.06], "O151": [1.86, 3.92, 0.45], "Ga136": [2.25, 3.52, -1.42], "Ga117": [-1.65, 0.7, -4.07], "Ga144": [-0.8, 4.31, -1.5], "N125": [3.65, 2.29, -1.97], "Ga120": [0.55, 3.01, -4.07]}, "top, those over 0.1 Å from the start": {"H277": [0.0, 0.0, 0.0], "H276": [0.56, 1.09, 0.01], "Ga150": [0.17, 1.18, -1.53], "O161": [-2.01, -1.58, 0.27], "O198": [1.67, 0.91, 2.05], "O154": [3.61, 0.27, 0.31]}, "end, those over 0.1 Å from the start": {"H277": [0.38, 0.9, 0.04], "H276": [1.6, 1.61, -0.16], "Ga150": [0.13, 1.13, -1.52], "O164": [0.99, -2.22, 0.26], "O198": [1.71, 0.84, 2.1], "O154": [3.68, 0.23, 0.34], "N135": [0.49, 2.98, -2.07]}}, "other_routes_in_r²SCAN": ["Its top lies 0.00 eV over the given one's."], "run_times": ["r²SCAN relaxation in our DFT code (275 atoms): 123 s on 16 vCPUs (AMD EPYC).", "r²SCAN single point with a search for lower states in our DFT code, 5 runs (274 to 276 atoms): 134 to 351 s each on 16 vCPUs (AMD EPYC).", "sketches of the reaction's routes from a model of springs: 3 s on 2 vCPUs (AMD EPYC).", "searches for saddles and their ends with a learned potential, and not DFT (276 atoms): 53 s on one shared H100.", "r²SCAN single point in our DFT code, 4 runs (276 atoms): 107 to 231 s each on 16 vCPUs (AMD EPYC, Intel Xeon).", "r²SCAN relaxation of a reaction's end in our DFT code, 8 runs (274 to 276 atoms): 202 to 1,361 s each on 16 vCPUs (AMD EPYC, Intel Xeon).", "search of the reaction's routes with the learned potential PET-MAD (276 atoms): 789 s on 16 vCPUs (AMD EPYC).", "r²SCAN elastic band in our DFT code, 2 runs (276 atoms): 1,308 to 1,502 s each on 32 vCPUs (AMD EPYC).", "HSE06 relaxation in our DFT code (275 atoms): 426 s on 16 vCPUs (AMD EPYC).", "HSE06 single point with a search for lower states in our DFT code (275 atoms): 43 s on one H200.", "HSE06 relaxation of a reaction's end in our DFT code, 2 runs (276 atoms): 793 to 930 s each on 32 vCPUs (Intel Xeon).", "HSE06 relaxation of a reaction's end in our DFT code, 2 runs (274 to 276 atoms): 26 to 50 s each on one H100.", "HSE06 elastic band in our DFT code (276 atoms): 224 s on one H100.", "HSE06 single point with a search for lower states in our DFT code, 3 runs (276 atoms): 1,766 to 2,809 s each on 32 vCPUs (AMD EPYC 9755, Intel Xeon).", "HSE06 single point with a search for lower states in our DFT code (274 atoms): 39 s on one H100.", "HISS single point with a search for lower states in our DFT code, 3 runs (274 to 276 atoms): 54 to 75 s each on one H100.", "HISS single point with a search for lower states in our DFT code, 2 runs (276 atoms): 1,635 to 1,733 s each on 32 vCPUs (AMD EPYC 9755, Intel Xeon).", "RPBE single point with a search for lower states in our DFT code, 5 runs (274 to 276 atoms): 118 to 582 s each on 16 vCPUs (AMD EPYC, Intel Xeon).", "r²SCAN+rVV10 single point with a search for lower states in our DFT code, 5 runs (274 to 276 atoms): 205 to 386 s each on 16 vCPUs (AMD EPYC, Intel Xeon).", "LC-ωPBE single point with a search for lower states in our DFT code, 3 runs (276 atoms): 3,570 to 8,574 s each on 32 vCPUs (Intel Xeon).", "LC-ωPBE single point with a search for lower states in our DFT code, 2 runs (274 to 275 atoms): 74 to 83 s each on one H100.", "r²SCAN displacements of hydrogen in our DFT code, 3 runs (276 atoms): 816 to 1,084 s each on 16 vCPUs (AMD EPYC, Intel Xeon)."]}